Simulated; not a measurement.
{"formula": "CuGaTeSe", "space_group": "Cc", "property": "spin–orbit splittings at the band edges", "method": {"name": "r²SCAN with spin–orbit coupling", "program": "dft", "known_error": "In our tests on 11 semiconductors with no atom heavier than tellurium, r²SCAN's split-off energies were typically 5% under the measured ones (in Carrier and Wei, arXiv:cond-mat/0403409), while its gaps are usually too narrow, and its spin splittings have had only one test against measurement (Sakano et al., arXiv:1205.3005)."}, "notes": ["The bands, and so the gap, were made self-consistent with spin–orbit coupling, with no atom moved.", "Coordinates of k are in the reciprocal axes of the conventional cell.", "The remaining notes are on the crystal's structure and ground state.", "r²SCAN+rVV10 puts Cu's and Ag's filled d levels too high, so such a compound's gap is typically 0.6 to 1.1 eV too narrow, and can close."], "caution": "Some of these results are doubtful; see the notes after them.", "values": {"r²SCAN_gap_without_the_coupling_eV": 0.69, "r²SCAN_gap_with_the_coupling_eV": 0.6, "valence_top_at": "near k = (0, 0, 0.01)", "conduction_bottom_at": "near k = (0, 0, 0.01)", "valence_split_off_energy_eV": 0.34, "valence_spin_splitting_meV": 8, "valence_spin_splitting_coefficient_α_eV_Å": 0.59, "conduction_spin_splitting_meV": 9, "conduction_spin_splitting_coefficient_α_eV_Å": 0.73}, "measured": ["Measured on CuGaSeTe (I-42d): band gap 1.5 eV (film, optical transmittance and reflectance)."], "structure": {"cell": {"a": 8.189, "b": 8.187, "c": 7.026, "beta": 125.01}, "sites": [["Cu", "4a", 0, 0.138, 0], ["Ga", "4a", 0.0242, 0.3854, 0.4995], ["Te", "4a", 0.1337, 0.1195, 0.7503], ["Se", "4a", 0.1417, 0.3725, 0.2492]], "relaxed_in": "r²SCAN+rVV10", "starting_structure": "a calculated one from the Open Quantum Materials Database"}, "ground_state": {"method": "r²SCAN+rVV10", "program": "dft", "energy_above_hull_meV_per_atom": 14, "magnetic_order": "none"}, "notes_on_the_results": {"notes": ["r²SCAN's gap with the coupling, 0.60 eV, is well under HSE06's with spin–orbit coupling, 1.22, which can make the spin splittings many times too large.", "Without the coupling, the valence edge at Γ has three levels within 119 meV. With it, the second pair of levels there lies 78 meV lower than the first, and the third 386 meV lower. That fits one threefold level which the crystal field has split, with a split-off energy of 336 meV, though the levels' orbitals weren't examined.", "Without the coupling, the conduction edge isn't a threefold level that lies clear of the other bands, so it gets no split-off energy.", "Spins at the valence edge: the band's two branches lie 7.6 meV apart. The edge lies 0.007 Å⁻¹ from Γ, where time reversal makes them meet, and 2.0 meV higher than the band there. Near Γ they part by 2αk, with a linear coefficient α of 0.59 eV Å along [2 0 3], 0.28 along [0 1 0], and next to nothing at right angles to both. The spins mix Rashba's pattern with Dresselhaus's. Their component along any one axis makes up at most 87% of their squared length, with each direction of k weighted by its splitting squared. By the same measure, Rashba's pattern makes up 77%. But the spin–orbit field that splits the branches keeps less to one axis than the spins do, since they follow it more fully along some axes than along others. The field's share, which is the largest α² over the sum of α² along α's three principal axes, is 81%, and counts as the overall share.", "Spins at the conduction edge: the band's two branches lie 9.5 meV apart. The edge lies 0.007 Å⁻¹ from Γ, where time reversal makes them meet, and 2.5 meV lower than the band there. Near Γ they part by 2αk, with a linear coefficient α of 0.73 eV Å roughly along [1 0 2], 0.48 along [0 1 0], and next to nothing at right angles to both. The spins circle round the point at right angles to k, in Rashba's pattern. Their component along any one axis makes up at most 70% of their squared length, with each direction of k weighted by its splitting squared. By the same measure, Rashba's pattern makes up 95%."]}, "run_times": {"this_property": ["r²SCAN single point, 2 runs (8 atoms): 7 s (60 k-points) and 16 s (200 k-points) on 4 vCPUs (AMD EPYC).", "r²SCAN single point with band energies (8 atoms, 128 k-points, bands at 172 k-points): 19 s on 16 vCPUs (AMD EPYC).", "r²SCAN single point with band energies (8 atoms, 128 k-points, bands at 5 k-points): 12 s on 4 vCPUs (AMD EPYC).", "r²SCAN+SOC single point with band energies (8 atoms, 75 k-points, with a search for the band edges over many further k-points): 38 s on 16 vCPUs (AMD EPYC).", "Together these used 18 vCPU-minutes."]}}